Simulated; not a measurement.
{"formula": "RuSi", "space_group": "P2_13", "property": "lattice thermal conductivity", "of": {"temperature_K": 300}, "method": {"name": "the phonons' Boltzmann equation with three-phonon, four-phonon and isotope scattering, and wave-like tunnelling between branches, on forces from r²SCAN", "program": "The DFT code, phono3py 4.13 and FourPhonon 1.3, with our own scripts for the force constants", "known_error": "In our test of r²SCAN near 300 K on 44 crystals that are bonded in three dimensions, it lay typically 13% above single crystals' measured values and 50% above polycrystals', and one in ten was off by a factor of 2."}, "notes": ["The conductivity is a mean over directions, for the perfect lattice as it is at 0 K, whether or not that survives to this temperature.", "The force constants were fitted to the forces in 108 randomly displaced supercells, with Born charges found by perturbation theory with r²SCAN.", "The strongest bonds set the cubic forces' share, which says little of a loosely held atom.", "The carriers' medians are weighted by the heat that each mode carries, and that of the free path needn't be the product of the other two. These medians follow whichever modes still carry the heat, so more scattering can raise them.", "Branches are counted from the lowest at each wavevector.", "The phonons' mesh has 1,331 wavevectors, and a listed mode's share of the heat is that of all its equivalent wavevectors together. The modes nearest Γ also stand for the longer waves that the mesh misses, so their shares, and those of the lowest frequencies, depend on the mesh.", "Tunnelling between branches is in the conductivity, and is left out of the shares of the heat and of the medians. Tunnelling isn't calculated again for any figure in grains, with one isotope or without four-phonon scattering.", "The grains' walls are taken to scatter every phonon.", "Wavevectors q are in the reciprocal axes of the conventional cell.", "The remaining notes are on the crystal's structure and ground state.", "In an intermetallic compound, boride, carbide or silicide of a transition metal, the gap in r²SCAN can be too wide as well as too narrow."], "structure": {"cell": {"a": 4.705}, "sites": [["Ru", "4a", 0.1205, 0.1205, 0.1205], ["Si", "4a", 0.4123, 0.4123, 0.4123]], "relaxed_in": "r²SCAN", "starting_structure": "a calculated one from the Materials Project"}, "values": {"conductivity_W_per_m_K": 16, "isotopically_pure_conductivity_W_per_m_K": 17, "conductivity_in_100_nm_grains_W_per_m_K": 9.1, "lattice_thermal_diffusivity_mm2_per_s": 5.8, "isochoric_heat_capacity_MJ_per_m3_K": 2.74, "heat_carriers": {"median_free_path_nm": 69, "median_speed_km_per_s": 3.6, "median_lifetime_ps": 16, "percent_of_heat_capacity_that_carries_half_the_heat": 1.1}, "frequency_below_which_heat_is_carried_cm-1": {"50%": 78, "90%": 204}, "percent_of_heat_by_frequency_cm-1": {"0 to 50": 24, "50 to 75": 21, "75 to 100": 16, "100 to 125": 13, "125 to 150": 5, "150 to 175": 3, "175 to 200": 5, "200 to 225": 4, "225 to 250": 4, "over 250": 3}, "percent_of_heat_by_branch": {"1": 25, "2": 27, "3": 27, "4": 3, "5": 3, "6": 2, "7 to 24": 13}, "modes_that_carry_the_most_heat": [{"branch": 3, "at": "q = (1/11, 0, 0)", "equivalent_wavevectors": 6, "frequency_cm-1": 40, "speed_km_per_s": 6.0, "lifetime_ps": 89, "percent_of_heat": 6.8}, {"branch": 3, "at": "q = (1/11, 1/11, 0)", "equivalent_wavevectors": 12, "frequency_cm-1": 62, "speed_km_per_s": 6.5, "lifetime_ps": 40, "percent_of_heat": 5.9}, {"branch": 2, "at": "q = (1/11, 0, 0)", "equivalent_wavevectors": 6, "frequency_cm-1": 27, "speed_km_per_s": 4.2, "lifetime_ps": 100, "percent_of_heat": 3.8}, {"branch": 1, "at": "q = (1/11, 0, 0)", "equivalent_wavevectors": 6, "frequency_cm-1": 27, "speed_km_per_s": 4.2, "lifetime_ps": 97, "percent_of_heat": 3.6}, {"branch": 2, "at": "q = (1/11, 1/11, 0)", "equivalent_wavevectors": 12, "frequency_cm-1": 39, "speed_km_per_s": 4.1, "lifetime_ps": 57, "percent_of_heat": 3.5}, {"branch": 3, "at": "q = (2/11, 1/11, 1/11)", "equivalent_wavevectors": 24, "frequency_cm-1": 103, "speed_km_per_s": 5.7, "lifetime_ps": 14, "percent_of_heat": 2.4}, {"branch": 3, "at": "q = (1/11, 1/11, 1/11)", "equivalent_wavevectors": 8, "frequency_cm-1": 77, "speed_km_per_s": 6.5, "lifetime_ps": 26, "percent_of_heat": 2.3}, {"branch": 1, "at": "q = (1/11, 1/11, 0)", "equivalent_wavevectors": 12, "frequency_cm-1": 28, "speed_km_per_s": 3.0, "lifetime_ps": 65, "percent_of_heat": 2.1}], "heat_capacity_weighted_anharmonic_linewidth_percent_of_frequency": 0.66, "cubic_forces_at_classical_thermal_displacements_percent_of_harmonic": 13, "four_phonon_percent_of_heat_carrying_phonons_scattering": 4, "tunnelling_percent_of_conductivity": 1}, "ground_state": {"method": "r²SCAN", "program": "dft", "energy_above_hull_meV_per_atom": 0, "magnetic_order": "none"}, "notes_on_the_results": {"notes": ["The conductivity would be 4% higher without four-phonon scattering, and unchanged in the relaxation-time approximation.", "Our own correction for the longest sound waves, which phono3py's mesh samples poorly, gives 12% of the conductivity.", "A separate calculation of its harmonic spectrum, by frozen waves, found no imaginary mode at its own wavevectors."]}, "run_times": {"this_property": ["Drawing of randomly displaced supercells: 1 s on 4 vCPUs (AMD EPYC).", "r²SCAN single point, 34 runs: from 10 s (40 atoms, 16 k-points) to 37 s (40 atoms, 25 k-points) on 16 vCPUs, summing to 13 min.", "r²SCAN single point, 78 runs: from 10 s (24 atoms, 18 k-points) to 62 s (40 atoms, 12 k-points) on 4 vCPUs, summing to 38 min.", "r²SCAN DFPT permittivity and Born charges with their ground state (8 atoms, 432 k-points, 432-point k-mesh for the field's response in a reduced basis): 73 s on 16 vCPUs (AMD EPYC).", "phono3py and FourPhonon, phonon Boltzmann transport with three-phonon scattering and randomly sampled four-phonon processes, after a fit of force constants to given forces (8 atoms, 1,331 three-phonon q-points): 76 s on 16 vCPUs (AMD EPYC).", "Together these used 6.6 vCPU-hours."]}}